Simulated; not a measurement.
{"molecule": "TaF4(OiPr)", "what": "The cross section and rate for the ionisation of tetrafluoro(isopropoxo)tantalum by electrons, with its polarisability, in the gas", "formula": "C3H7F4OTa", "ligands": {"OiPr": "isopropoxo"}, "about": "Each species is calculated as one molecule in vacuum, in its lowest form found. Molecules are chosen to fill series, and some have never been made.", "series": ["The ions of TaF4X, in the gas"], "method": {"structure": "The lowest form found of the neutral, a singlet, from starts that the learned potential OrbMol-v2 proposed. It was relaxed in ωB97X-D3(BJ), in PySCF.", "cross_section": "The binary-encounter-Bethe (BEB) model of Kim and Rudd (Phys. Rev. A 50, 3954), a formula with no fitted constant, on the binding and kinetic energies of Hartree–Fock orbitals from PySCF 2.15.1. Those are in def2-TZVP. The level with the largest share (90%) of the orbital that ωB97X-D3(BJ)'s ion lacks is moved to ωB97M-V's vertical ionisation energy, as is any that lies above that, and the others keep Hartree–Fock's energies, which are often too deep. The rates depend strongly on those levels, so they're rougher than the peak. It's the total over all the ions that a collision gives, but leaves out excitation followed by autoionisation. Orbitals of like energies are listed together. Atoms beyond Ne have that basis uncontracted, and SBKJC core potentials, after Huo and Kim (Chem. Phys. Lett. 319, 576). Ionisation from those cores is left out.", "on_G₀W₀'s_levels": "The same sum, on ωB97X-D3(BJ)'s orbitals in that basis, with their binding energies from PySCF's G₀W₀ (density-fitted, by analytic continuation), and with no level moved. Each estimates a band of the photoelectron spectrum, without spin–orbit coupling, though beyond about 20 eV a real band often breaks up into satellites. Levels that DFT puts deeper than 40 eV only keep DFT's energies, and are marked so. A level's make-up is Löwdin's, in the free atoms' orbitals.", "dipole_and_polarisability": "ωB97M-V without its VV10 term, in PySCF, with all electrons in x2c-TZVPPall and diffuse functions. The polarisability is the electronic part alone, from the dipole in small static fields."}, "checks_against_measurements": ["On 1 measured peak cross section of a transition metal's compound, BEB on Hartree–Fock's levels is off by 0.30 Å² (2.0%), but that is too few to judge. BEB on G₀W₀'s levels is off by 9.7%.", "The rates, and the cross sections away from the peak, aren't checked.", "On 23 measured first photoelectron bands of transition metals' compounds (mostly closed shells), G₀W₀ is off by a mean of 0.25 eV (2.6%) and at most 0.7 eV, which passes the limit of 5% that was set beforehand. Their deeper levels aren't checked.", "On 16 measured polarisabilities (of hydrides, halides, three metallocenes and OsO4), ωB97M-V is off by a mean of 0.31 Å³ (3.6%), which passes the limit of 6% that was set beforehand, as do its trends. It had no case like this one, so this counts as unchecked."], "vertical_ionisation_energy_eV": {"ωB97M-V": 11.87, "PBE0-D3(BJ)": 11.61, "r²SCAN-D4": 11.3, "B2GP-PLYP-D3(BJ)": 12.0}, "Hartree–Fock_orbitals_[binding_eV,kinetic_eV,electrons]": [[13.5, 41.7, 2], [13.6, 47.4, 2, "moved to the ionisation energy"], [14.9, 35.8, 2], [15.3, 37.4, 2], [15.6, 28.7, 2], [15.9, 41.1, 2], [16.5, 89.6, 2], [17.1, 80.4, 8], [17.6, 81.9, 2], [17.8, 66.0, 4], [18.2, 55.1, 2], [18.8, 67.0, 4], [19.3, 73.9, 4], [19.6, 46.9, 2], [19.8, 76.8, 2], [23.1, 42.7, 2], [26.4, 35.3, 2], [29.3, 41.7, 2], [37.6, 72.0, 2], [41.6, 107.2, 4], [42.7, 104.3, 4], [54.0, 47.5, 6], [92.6, 36.2, 2], [306.9, 435.9, 6], [561.1, 794.3, 2], [715.2, 1013.4, 8]], "BEB_cross_section_Å²": {"12 eV": 0.00843, "15 eV": 0.306, "20 eV": 2.26, "30 eV": 7.18, "50 eV": 12.3, "70 eV": 14.3, "100 eV": 15.1, "200 eV": 13.3, "500 eV": 8.53, "1000 eV": 5.37}, "its_peak": {"eV": 102, "Å²": 15.1}, "BEB_rate_coefficient_for_Maxwellian_electrons_m³_per_s": {"kT = 2 eV": {"value": 6e-17, "with_the_methods'_highest_and_lowest_ionisation_energies": [5.8e-17, 7.2e-17]}, "kT = 3 eV": {"value": 8.4e-16, "with_the_methods'_highest_and_lowest_ionisation_energies": [8.3e-16, 9.2e-16]}, "kT = 5 eV": {"value": 8.8e-15, "with_the_methods'_highest_and_lowest_ionisation_energies": [8.8e-15, 9.2e-15]}, "kT = 10 eV": {"value": 6.8e-14, "with_the_methods'_highest_and_lowest_ionisation_energies": [6.7e-14, 6.9e-14]}}, "on_G₀W₀'s_levels": {"G₀W₀_levels_[binding_eV,kinetic_eV,electrons,make-up]": [[12.3, 56.3, 2, "41% O 2p, 37% C 2p"], [12.4, 49.2, 2, "34% O 2p, 31% C 2p"], [13.9, 37.3, 2, "50% C 2p, 32% H 1s"], [14.0, 92.1, 2, "99% F 2p"], [14.2, 43.4, 2, "35% C 2p, 28% H 1s"], [14.6, 81.9, 6, "89% F 2p"], [14.7, 46.6, 2, "40% C 2p, 31% F 2p"], [14.9, 60.3, 4, "50% F 2p, 25% C 2p"], [15.1, 82.4, 2, "92% F 2p"], [15.5, 74.0, 2, "84% F 2p"], [15.7, 61.4, 2, "55% F 2p, 26% C 2p"], [16.2, 67.7, 2, "64% F 2p"], [16.6, 65.1, 6, "61% F 2p"], [16.8, 45.2, 2, "41% C 2p"], [17.1, 77.8, 2, "79% F 2p"], [17.8, 39.0, 2, "43% C 2p, 28% O 2p"], [20.7, 44.4, 2, "25% C 2s, 23% O 2p"], [23.5, 36.2, 2, "48% C 2s, 31% H 1s"], [25.6, 43.7, 2, "52% C 2s, 20% H 1s"], [32.0, 71.7, 2, "64% O 2s"], [35.7, 109.5, 4, "94% F 2s"], [36.4, 105.2, 4, "86% F 2s"], [48.3, 46.7, 6, "94% Ta 5p", "DFT's"], [82.5, 36.6, 2, "98% Ta 5s", "DFT's"], [280.8, 435.5, 6, "99% C 1s", "DFT's"], [524.6, 793.8, 2, "100% O 1s", "DFT's"], [673.5, 1012.9, 8, "100% F 1s", "DFT's"]], "BEB_cross_section_Å²": {"15 eV": 0.506, "20 eV": 3.72, "30 eV": 9.45, "50 eV": 15.1, "70 eV": 17.2, "100 eV": 17.9, "200 eV": 15.6, "500 eV": 9.85, "1000 eV": 6.16}, "its_peak": {"eV": 97, "Å²": 17.9}, "BEB_rate_coefficient_for_Maxwellian_electrons_m³_per_s": {"kT = 2 eV": 9.6e-17, "kT = 3 eV": 1.3e-15, "kT = 5 eV": 1.3e-14, "kT = 10 eV": 9e-14}, "agreement": "Its first level, at 12.27 eV, is 3% above ωB97M-V's vertical ionisation energy without its spin–orbit shift. Its peak is 19% above that on Hartree–Fock's levels, and its rate at kT = 3 eV is 57% above theirs."}, "in_ωB97M-V": {"dipole_moment_D": 4.78, "mean_polarisability_Å³": 12.2}, "atoms_in_ωB97X-D3(BJ)_Å": "Ta 0.000 0.000 0.000; F -1.171 -0.990 1.110; F -0.375 -1.288 -1.313; F 1.499 0.474 -1.049; F 1.123 0.138 1.497; C -2.336 2.710 -1.797; C -2.186 2.317 -0.337; C -3.374 1.553 0.222; O -1.008 1.502 -0.207; H -1.432 3.222 -2.158; H -3.194 3.389 -1.916; H -2.509 1.817 -2.419; H -1.988 3.212 0.276; H -4.274 2.186 0.192; H -3.566 0.647 -0.374; H -3.193 1.252 1.265", "run_times": ["ωB97X-D3(BJ) relaxations of a neutral species, with its vibrations, and its single points in four functionals and with spin–orbit coupling, and its ions at that structure, its Hartree–Fock orbitals and its dipole in small fields, in PySCF (16 atoms): 1,002 s on 8 vCPUs (AMD EPYC).", "ωB97X-D3(BJ) single points of a neutral and its cation, with the neutral's Hartree–Fock orbitals and G0W0 levels, in PySCF (16 atoms): 153 s on 8 vCPUs (Intel Xeon)."]}